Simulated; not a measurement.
{"formula": "K2H7P3O9", "space_group": "P-1", "property": "Seebeck coefficient against doping and temperature", "of": {"carriers": "holes"}, "method": {"name": "Boltzmann equation at a constant relaxation time, on r²SCAN's bands with spin–orbit coupling", "program": "The DFT code and BoltzTraP2 26.3.1", "known_error": "In our only tests with gaps over 1 eV in r²SCAN, on three oxides and TiCoSb, whose gaps reach 2.2 eV, it fell short of all 14 measured coefficients, typically by a third. Our checks add no k-points between the lines that a note describes, so a value can occasionally be off by several times what they show, above all where many bands cross near an edge, as in a supercell."}, "notes": ["Each mass is that of one parabolic band with as many holes and the same conductivity or Seebeck coefficient.", "The values without an axis are for grains of all orientations side by side. In so low a symmetry the axes are the conductivity's principal ones, which are found anew at each doping and temperature.", "While one sign of carrier conducts, the coefficient depends on how the relaxation time changes with energy, and not on its length. The second set of values has scattering in proportion to the density of states, which in doped crystals missed measurements by more, nearly always falling short, and sometimes had the wrong sign.", "Doping only moves the Fermi level in the static crystal's bands, which is crude at 10²¹ per cm³. Phonon drag and polarons are left out, and whether the crystal can be so doped or so heated isn't calculated.", "The remaining notes are on the crystal's structure and ground state.", "The gap in r²SCAN is typically 20 to 30% too narrow, by our tests."], "caution": "Some of these results are doubtful; see the notes after them.", "values": {"net_doping_per_cm3": [1e+18, 1e+19, 1e+20, 1e+21], "seebeck_coefficient_microvolt_per_K": {"300 K": [776, 578, 379, 178], "600 K": [817, 619, 420, 220], "900 K": [842, 643, 445, 245]}, "seebeck_coefficient_with_scattering_by_density_of_states_microvolt_per_K": {"300 K": [765, 566, 368, 168], "600 K": [816, 617, 419, 219], "900 K": [846, 648, 449, 250]}, "seebeck_coefficient_by_axis_microvolt_per_K": {"best conducting": {"300 K": [766, 568, 369, 166], "600 K": [804, 606, 407, 206], "900 K": [827, 628, 430, 229]}, "second": {"300 K": [800, 601, 403, 201], "600 K": [834, 636, 437, 237], "900 K": [854, 655, 456, 256]}, "third": {"300 K": [808, 609, 412, 221], "600 K": [871, 673, 474, 276], "900 K": [904, 706, 507, 309]}}, "conductivity_over_relaxation_time_1e18_per_ohm_m_s": {"300 K": [0.0019, 0.019, 0.19, 1.7], "600 K": [0.0011, 0.011, 0.11, 1.0], "900 K": [0.00074, 0.0074, 0.074, 0.69]}, "conductivity_over_relaxation_time_by_axis_1e18_per_ohm_m_s": {"best conducting": {"300 K": [0.0041, 0.041, 0.4, 3.6], "600 K": [0.0021, 0.021, 0.21, 1.9], "900 K": [0.0013, 0.013, 0.13, 1.2]}, "second": {"300 K": [0.0014, 0.014, 0.14, 1.3], "600 K": [0.00094, 0.0094, 0.094, 0.89], "900 K": [0.00069, 0.0069, 0.068, 0.65]}, "third": {"300 K": [0.00027, 0.0027, 0.026, 0.25], "600 K": [0.00022, 0.0022, 0.022, 0.21], "900 K": [0.0002, 0.002, 0.02, 0.19]}}, "fermi_level_below_the_valence_band_top_eV": {"300 K": [-0.19, -0.13, -0.07, -0.01], "600 K": [-0.43, -0.31, -0.19, -0.06], "900 K": [-0.67, -0.5, -0.32, -0.13]}, "conductivity_mass_in_electron_masses": {"300 K": [15, 15, 15, 16], "600 K": [26, 26, 26, 28], "900 K": [38, 38, 38, 41]}, "seebeck_mass_in_electron_masses": {"300 K": [8.9, 8.9, 8.8, 7.9], "600 K": [6.1, 6.1, 6.1, 5.7], "900 K": [4.9, 4.9, 4.9, 4.7]}, "highest_power_factor_over_relaxation_time_1e10_W_per_m_K2_s": {"300 K": 5.5, "600 K": 4.8, "900 K": 4.2}, "doping_at_that_power_factor_per_cm3": {"300 K": 8e+20, "600 K": 1e+21, "900 K": 1e+21}, "seebeck_coefficient_at_that_power_factor_microvolt_per_K": {"300 K": 195, "600 K": 220, "900 K": 245}, "gap_of_these_bands_eV": 7.28}, "structure": {"cell": {"a": 7.601, "b": 8.504, "c": 8.984, "alpha": 78.63, "beta": 67.39, "gamma": 87.57}, "sites": [["K", "2i", 0.0871, 0.0784, 0.152], ["K", "2i", 0.1842, 0.5972, 0.0971], ["H", "2i", 0.1549, 0.5885, 0.5035], ["H", "2i", 0.202, 0.2554, 0.6355], ["H", "2i", 0.2497, 0.9146, 0.4222], ["H", "2i", 0.3531, 0.2949, 0.2503], ["H", "2i", 0.4243, 0.5186, 0.6628], ["H", "2i", 0.4293, 0.9147, 0.6239], ["H", "2i", 0.4485, 0.8228, 0.2101], ["P", "2i", 0.0337, 0.7189, 0.5158], ["P", "2i", 0.3558, 0.3658, 0.7555], ["P", "2i", 0.4398, 0.8955, 0.7785], ["O", "2i", 0.0035, 0.2406, 0.6408], ["O", "2i", 0.1338, 0.3213, 0.3228], ["O", "2i", 0.1521, 0.8601, 0.5299], ["O", "2i", 0.178, 0.3747, 0.9013], ["O", "2i", 0.2465, 0.9078, 0.9072], ["O", "2i", 0.3362, 0.264, 0.6354], ["O", "2i", 0.401, 0.9895, 0.2388], ["O", "2i", 0.4711, 0.7038, 0.2026], ["O", "2i", 0.4933, 0.2825, 0.1878]], "relaxed_in": "r²SCAN", "starting_structure": "a measured one from the Crystallography Open Database"}, "ground_state": {"method": "r²SCAN", "program": "dft", "energy_above_hull_meV_per_atom": 18, "magnetic_order": "none"}, "notes_on_the_results": {"notes": ["The holes are so heavy that they may hop rather than move in bands, which the calculation assumes.", "The bands have a gap of 7.28 eV, against a gap of 7.28 eV without spin–orbit coupling.", "Within 0.3 eV of their top, the valence bands have maxima at Γ (one valley), at the zone-boundary point k = (0, 0.5, 0) (one valley, 0.01 eV lower), at the zone-boundary point k = (0.5, −0.5, 0) (one valley, 0.04 eV lower), at the zone-boundary point k = (0, 0.5, 0) (one valley, 0.08 eV lower) and further off at other points. Here k is in the reciprocal axes of the conventional cell. Valleys with a barrier of under 15 meV between them count as one. Where two bands cross, the interpolation can make the crossing look like a valley.", "The sums count the calculated bands' states within 1.2 eV of the band edges, with BoltzTraP2's limit on the Fermi function's argument (fd._FD_XMAX) set to 60. For the second set, our script finds the mean squared velocity at each energy in bins of 0.005 meV, on up to eight randomly shifted k-meshes.", "BoltzTraP2 interpolated the bands from 418 k-points that symmetry leaves distinct, and misses further points near the edges by about 1 meV. The crystal's lattice planes lie up to 8.3 Å apart, so each k-point near a band edge was put on a line of 16 across the zone, at right angles to those planes. As a check, the sums were repeated with lines of half as many, and with a Fourier series that is smoother from one line to the next, each time with other random shifts. That changes the given tables of Seebeck coefficients and conductivities by 4% or less, with a coefficient's size taken as at least 86 μV/K and at most 500.", "The highest power factor is sought among the dopings of 10¹⁷ to 10²¹ per cm³ that give the coefficient the carriers' own sign, and leave the Fermi level within 0.5 eV of the gap. At 600 and 900 K it is still rising at one of those limits."]}, "run_times": {"this_property": ["r²SCAN+SOC single point with band energies, 2 runs (42 atoms, 3×3×3 k-mesh): 54 s (bands at 42 k-points) and 3.5 min (bands at 103 k-points) on 16 vCPUs (Intel Xeon).", "r²SCAN+SOC single point with band energies, 2 runs (42 atoms, 3×3×3 k-mesh): 2.6 min (bands at 155 k-points) and 2.7 min (bands at 156 k-points) on 16 vCPUs (Intel Xeon).", "BoltzTraP2, band interpolation and Boltzmann transport, 3 runs (42 atoms, 29 bands): from 26 s to 31 s (both of those: 418 irreducible k-points) on 4 vCPUs (AMD EPYC), summing to 87 s.", "BoltzTraP2, band interpolation and search for valleys (42 atoms, 29 bands, 113 irreducible k-points): 1 s on 4 vCPUs (AMD EPYC).", "Together these used 2.7 vCPU-hours."]}}